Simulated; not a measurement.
{"formula": "Cu3Mg(OH)6Cl2", "space_group": "P-3m1", "property": "relaxed structure and ground state", "method": {"name": "PBE+D3", "program": "dft", "in_general": "The crystal is relaxed with density functional theory in a plane-wave PAW code, using PBE+D3, with spin. That is PBE, a GGA functional, with the D3(BJ) correction for dispersion forces. DFT starts from a learned potential's guess (PET-MAD or PET-OMat) where that lies near the starting structure, and from the starting structure too where the guess goes far. A few collinear magnetic orders are tried wherever a moment survives, and the relaxation keeps the starting symmetry unless such an order lowers it. All this is at 0 K, for perfectly ordered crystals, without zero-point energy, spin–orbit coupling or a Hubbard U."}, "caution": "Some of these results are doubtful; see the notes after them.", "structure": {"cell": {"a": 6.249, "c": 5.7}, "sites": [["Cu", "3e", 0.5, 0, 0], ["Mg", "1a", 0, 0, 0], ["O", "6i", 0.1749, 0.8251, 0.1602], ["H", "6i", 0.202, 0.798, 0.3253], ["Cl", "2d", "1/3", "2/3", 0.6184]], "relaxed_in": "PBE+D3", "starting_structure": "a measured one from the Crystallography Open Database", "before_relaxation": {"space_group": "P-3m1", "cell": {"a": 6.273, "c": 5.747}, "sites": [["Cu", "3e", 0.5, 0, 0], ["Mg", "1a", 0, 0, 0], ["O", "6i", 0.1759, 0.8241, 0.1558], ["H", "6i", 0.203, 0.797, 0.283], ["Cl", "2d", "1/3", "2/3", 0.6364]]}}, "values": {"volume_Å3_per_atom": 10.71, "density_g_per_cm3": 3.34, "formation_energy_eV_per_atom": -1.06, "band_gap_eV": 0.71, "least_direct_gap_eV": 0.78, "magnetic_order": "antiferromagnetic", "net_spin_moment_μB_per_formula_unit": 0.0, "largest_atomic_spin_moment_μB": 0.62}, "measured": ["Measured at 293 K: a = 6.273 Å and c = 5.747 Å (Malcherek and Schlüter, Acta Crystallographica B, 2007; COD 2102738). The relaxed volume is 1.6% smaller. In the measured cell, the relaxed fractional coordinates put every atom but H within 0.11 Å of its measured place, and every H within 0.25 Å. A measured place of H is often rough, above all where it was found with X-rays, which hardly see H and put it too near the atom that it is bonded to."], "notes_on_the_results": {"notes": ["Relaxed Cu₃Mg(OH)₆Cl₂: space group P-3m1, 18 atoms in the primitive cell, 10.71 Å³ per atom, 3.34 g/cm³", "Neighbours: Cu has 4 O at 1.98 Å and 2 Cl at 2.83 Å [CuO₄Cl₂ octahedron, uneven bonds, angles 83 to 97°]. Mg has 6 O at 2.10 Å [MgO₆ octahedron, angles 77 to 103°]. O has 1 H at 0.99 Å, 2 Cu at 1.98 Å and 1 Mg at 2.10 Å. H has 1 O at 0.99 Å, and faces 1 Cl at 2.19 Å (O–H···Cl 157°). Cl has 3 H at 2.19 Å on other atoms and 3 Cu at 2.83 Å. The shortest Cu–Cu distance is 3.12 Å and Cu–Mg 3.12 Å.", "The strongest bonds, judged by their lengths, form layers, and the shortest contact between those is H–Cl at 2.19 Å. Between atoms other than H it is O–Cl at 3.12 Å.", "DFT ends in this structure both from the starting structure and from a learned potential's guess.", "Formation energy: −1.060 eV per atom, from fcc Cu (space group Fm-3m), hcp Mg (space group P6_3/mmc), O₂ molecules, H₂ molecules and Cl₂ molecules.", "Magnetism: antiferromagnetic, with no net moment. Spins are opposed in 1/3 of the Cu–Cu pairs at 3.12 Å. The spins form (100) layers 2.7 Å apart, two up and two down. The moments within atomic spheres, whose radii are about 0.4 of each atom's shortest bond and so grow with it, are Cu ±0.61; O ±0.07 and 0.00 μB.", "This is the lowest state found from eight collinear starts. On the structure relaxed from parallel spins, rougher runs with fewer k-points give the states these energies in meV per Cu, by the share of Cu–Cu pairs that are opposed: this order (1/3 at 3.12 Å, 2/3 at 5.41 Å and none at 5.70 Å), −1.6; 2/3 at 3.12 Å, 1/3 at 5.41 Å and all at 5.70 Å, −0.7; 2/3 at 3.12 Å, 1/3 at 5.41 Å and none at 5.70 Å, −0.6; parallel, 0. With each relaxed and with the full k-points, this state lies 2.2 meV per Cu below parallel spins. The list leaves out further states, from +0.1 up.", "This order shifts atoms by up to 0.02 Å, which is averaged out in the structure above.", "Band gap (PBE+D3): 0.71 eV, indirect. The least direct gap is 0.78 eV. That is in the zone of the magnetic cell, which is twice as large as the crystal's primitive cell and folds its bands."]}, "run_times": {"this_calculation": ["PBE+D3 single point, 9 runs: from 4 s (18 atoms, 80 k-points, light settings) to 27 s (18 atoms, 288 k-points, spin-polarised) on 4 vCPUs (AMD EPYC), summing to 98 s.", "PBE+D3 single point, 4 runs (36 atoms, spin-polarised, light settings): from 6 s (40 k-points) to 15 s (36 k-points) on 16 vCPUs, summing to 36 s.", "PBE+D3 relaxation, 5 runs (spin-polarised): from 6 s (18 atoms, 252 k-points, 2 steps) to 52 s (36 atoms, 126 k-points, 4 steps) on 16 vCPUs, summing to 96 s.", "PBE+D3 relaxation (18 atoms, 4×4×4 k-mesh, spin-polarised, 7 steps): 24 s on 4 vCPUs (AMD EPYC).", "PBE+D3 single point with band energies, 2 runs (36 atoms, 126 k-points, spin-polarised): 59 s (bands at 121 k-points) and 73 s (bands at 49 k-points) on 16 vCPUs (AMD EPYC).", "s-dftd3, D3 dispersion energies at several volumes (18 atoms): 1 s on 4 vCPUs (AMD EPYC).", "Together these used 79 vCPU-minutes."]}}